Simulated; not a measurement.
{"formula": "BaCuSeF", "space_group": "P4/nmm", "property": "point defect", "of": {"defect": "La on Ba's site"}, "method": {"name": "HSE06 supercell at one k-point, with the atoms held where r²SCAN left them after a search in PBEsol, and corrected for its size", "program": "VASP 6.6.1, with our DFT code for the band gap and the permittivities, and pydefect 0.10.1 for the correction", "known_error": "Twenty donors' levels were 0.13 eV from measured ones on average, but the eight deeper than 0.1 eV were 0.3 off and the worst 1.2."}, "notes": ["Charges from +1 to −1 were calculated, in a supercell of 64 atoms whose images lie 11.9 Å apart. There, at one mean-value k-point, away from Γ, VASP relaxed seven defect structures with PBEsol, and then, with r²SCAN, the best at each charge that the defect held. A relaxation stops, often at its first step in the second functional, once it is predicted to gain under 4 meV more in the first or 8 meV in the second, and that gain is counted. One that runs out of steps may have up to 50 meV left. The size correction (after Kumagai and Oba) uses a static permittivity of 12.3 to 13.3 by axis.", "Only the nearest neighbours are listed, so longer bonds may be left out.", "The remaining notes are on the crystal's structure and ground state.", "r²SCAN puts Cu's and Ag's filled d levels too high, so such a compound's gap is typically 0.6 to 1.1 eV too narrow, and can close."], "caution": "Some of these results are doubtful; see the notes after them.", "values": {"host_band_gap_eV": 2.55, "stable_charges": null, "transition_levels": [{"charges": "+1/0", "above_valence_band_eV": null, "below_conduction_band_eV": null}]}, "structure": {"origin_choice": 2, "cell": {"a": 4.221, "c": 9.17}, "sites": [["Ba", "2c", 0.25, 0.25, 0.3288], ["Cu", "2a", 0.75, 0.25, 0], ["Se", "2c", 0.25, 0.25, 0.8483], ["F", "2b", 0.75, 0.25, 0.5]], "relaxed_in": "r²SCAN", "starting_structure": "a calculated one from the Materials Project"}, "ground_state": {"method": "r²SCAN", "program": "our DFT code", "energy_above_hull_meV_per_atom": 0, "magnetic_order": "none"}, "notes_on_the_results": {"notes": ["VASP then ran HSE06 on two of the defect's structures and on the perfect cell, with the atoms held. Those are the states that were stable in r²SCAN or might become so, and the hybrid hasn't tested any other charge. The valence-band top is the perfect cell's highest level, moved by r²SCAN's step from its k-point to the true top, and the gap of 2.5 eV is HSE06's by our DFT code.", "The study in r²SCAN has these doubts. At a charge of 0 the electron settles on La, whose empty 4f levels r²SCAN puts too low, so that charge's energy and levels aren't settled. The hybrid ran only on its structures, so a level beside a charge of 0 isn't settled here either.", "As the Fermi level rises through the gap, the defect's charge seems to go from +1 to 0. (+1/0) isn't settled: at a charge of 0, the study in r²SCAN, with self-interaction taken out, traps its electron, and the hybrid binds it less than that study does, and by under 0.6 eV if at all, on a structure from that study. It isn't known whether the defect can turn negative.", "Counting from the valence-band top, the study from r²SCAN's energies, in the same gap, has (+1/0) at 2.05 eV. That study's energy at a charge of 0 isn't plain r²SCAN's, whose self-interaction tends to spread a carrier. The trapped electron's energy is taken from its orbital, as calculated in the same structure without that carrier. Not all of that study's levels are settled.", "At a charge of +1, it has 4 F at 2.41 Å and 4 Se at 3.28 to 3.30 Å, where Ba had 4 F at 2.63 Å and 4 Se at 3.40 Å.", "With self-interaction taken out, the study in r²SCAN traps an electron 0.49 eV from the conduction-band bottom, at a charge of 0. Methods can differ by half an eV or more on such a carrier, even on one structure.", "Where La has a partly filled d or f shell, its levels are less sure, since its structures and spins are r²SCAN's, and a hybrid too can misplace such a shell. At a charge of −1 the extra electrons spread widely from each of the search's usual starting structures that settled in PBEsol, whose conduction band lies too low. So three distorted starting structures were relaxed again at a k-point where that band lies 0.43 eV higher. None gave a settled structure with those electrons localised in the gap. A DX centre isn't ruled out.", "These further numbers aren't settled. A state at a charge of 0 isn't counted, since a carrier is bound less than in r²SCAN with its self-interaction taken out. If it is counted, then by HSE06's own states, at +1 and 0, (+1/0) lies 0.10 eV inside the conduction band. The energy of so spread an electron depends on the cell. At its one k-point, the perfect crystal's lowest empty level lies 0.39 eV above the conduction-band bottom, and the electron gains up to 0.10 eV by exchange with itself.", "No starting structure put a second electron into the first one's distortion, so a state with two may lie lower than any here, which would deepen its level or add one.", "HSE06 often makes so wide a gap too narrow, by a few tenths of an eV or, in the widest, by over 2 eV, so levels may lie further from one edge or both than is given, and one just inside the true gap may be missed."]}, "run_times": {"this_property": ["Our DFT code, r²SCAN single point (8 atoms, 64 k-points): 8 s on 4 vCPUs (AMD EPYC).", "Our DFT code, HSE06 single point (8 atoms, 64 k-points): 27 s on 16 vCPUs (AMD EPYC).", "Our DFT code, r²SCAN single point with band energies (8 atoms, 128 k-points, bands at 4 k-points): 11 s on 4 vCPUs (AMD EPYC).", "Our DFT code, r²SCAN DFPT Γ-point phonons, permittivity and Born charges with their ground state (8 atoms, 100 k-points, further k-points of its own for the field's response): 45 s on 16 vCPUs (AMD EPYC).", "pydefect, finite-size charge corrections, 13 runs: 2 to 4 s each on 4 vCPUs, summing to 37 s.", "Its runs, timed or not, include those on the perfect crystal, and the semilocal search for the defect's structures."]}}